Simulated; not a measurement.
{"reaction": "Hf(OMe)4 + NH3 → Hf(NH2)(OMe)3 + MeOH", "what": "Exchange of OMe in tetramethoxohafnium with NH3, in the gas", "ligands": {"OMe": "methoxo", "NH2": "amido"}, "about": "Each species is calculated as one uncharged molecule in vacuum, in its lowest form found, whatever its form in a real solid, liquid or vapour. Molecules are chosen to fill series, and some have never been made.", "series": ["Exchange of OMe in M(OMe)4 with NH3, in the gas", "Exchange of X in HfX4 with NH3, in the gas", "Exchange of OMe in Hf(OMe)4 with a co-reactant, in the gas"], "method": {"program": "The DFT code, in Gaussian basis sets, with all electrons and scalar relativity (X2C).", "structures": "Shapes, conformers and spins were searched with the learned potential OrbMol-v2. The lowest few of each spin were then relaxed in PBE0-D3(BJ), which also gave the harmonic vibrations. That used x2c-TZVPPall on C and H, and the energies' basis on other atoms.", "energies": "Single points on those structures, each with a search for lower electronic states, in x2c-TZVPPall (quadruple zeta from K on) with added diffuse functions, and with no counterpoise correction. Open shells are unrestricted, and so is a singlet where that lowers it. Each species has the spin that is lowest in ωB97M-V, which is the main method. ωB97M(2) is a double hybrid.", "CCSD(T)": "On restricted Hartree–Fock orbitals, in x2c-TZVPPall, plus MP2's change on going to x2c-QZVPPall with added diffuse functions. Hf to Hg instead have cc-pwCVTZ-PP and cc-pwCVQZ-PP, with core potentials. The valence is correlated, with any shells just under it, and the rest is frozen. It isn't extrapolated to a complete basis.", "thermal_terms": "An ideal gas at 1 bar, of rigid rotors with PBE0-D3(BJ)'s unscaled harmonic vibrations. The entropy of modes under about 100 cm⁻¹ is damped by Grimme's formula. Only one conformer counts, so entropies and free energies of floppy molecules are rough. All the methods share these terms, and the spin–orbit shift.", "charges_and_bond_orders": "Intrinsic charges and spin populations come from the DFT code's own form of intrinsic atomic orbitals, and bond orders are Wiberg–Mayer indices in similar orbitals.", "spin_orbit_coupling": "Its shift is that of self-consistent two-component PBE0, in a triple-zeta basis with spin–orbit core potentials on heavy atoms. A light degenerate radical has its first-order lowering instead, and a free F, Cl or Br atom has its hydride's shift plus that lowering (an atom's from the DFT code's built-in PBE atom)."}, "check_against_measurements": "This reaction counts as unchecked, as the check had too few cases like it. On 30 measured exchange enthalpies (nearly all the mean, per ligand, of replacing all of a centre's halides, methyls or hydrides with HF or water), ωB97M-V is off by a mean of 5 kJ/mol (11%), and passes the marks that were set beforehand.", "check_of_the_search": "Of 139 random reactions that were searched again, with 2.5 times the effort and other random starts, 0 of 263 species and 2 of 32 saddles came out over 4 kJ/mol lower. The largest fall in a barrier was 41 kJ/mol (13%). The reaction enthalpies moved by a mean of 0.1 kJ/mol (0.04%). That leaves out 1 whose repeat hadn't ended.", "products_less_reactants": {"enthalpy_at_298_K_kJ_per_mol": {"ωB97M-V": 71.2, "PBE0-D3(BJ)": 70.3, "r²SCAN-D4": 73.6, "ωB97M(2)": 73.3, "CCSD(T)": 77.4}, "agreement": "The 5 values agree on its sign. They span 7 kJ/mol, or 10% of ωB97M-V's.", "its_parts_kJ_per_mol": {"ωB97M-V electronic energy": 73.6, "spin–orbit shift": -0.2, "PBE0-D3(BJ) zero-point energy": 0.3, "heating to 298 K": -2.5}, "PBE0-D3(BJ)_entropy_at_298_K_J_per_mol_K": 37, "ωB97M-V_Gibbs_energy_at_1_bar_kJ_per_mol": {"298 K": 60, "500 K": 50, "700 K": 39}, "D3(BJ)_dispersion's_part_of_PBE0's_value_kJ_per_mol": 0.5}, "barrier": {"path": "One step, in the reactant's spin, in which one molecule of the co-reactant binds to the centre, and passes a hydrogen to the leaving ligand's donor atom. No other mechanism was searched, and one may be faster. Any complex of the two reactants isn't calculated here. Where a Lewis acid meets a base such as NH3 or H2O, the barrier from their complex can be higher by 100 kJ/mol or more.", "search": "It's the lowest found in 40 tries with the learned potential OrbMol-v2, refined in PBE0-D3(BJ). Only the potential's own saddle, which lies close by, was followed downhill to both sides.", "check_against_measurements": "This kind of step is unchecked, as the check had no such case. A check on 9 measured activation energies (of β-hydride elimination from alkyls of B, Al and Ga, and of the decay of SiH4, Si2H6 and GeH4) missed its marks, as only 5 gave a saddle in PBE0. With ωB97M-V added for such saddles, 9 of the same cases give one, and ωB97M-V is off by a mean of 10 kJ/mol (6.3%), and most on Si2H6, whose saddle lies under its products. Its changes between like molecules are 83% off, and too few are clear for a verdict.", "notes": ["In enthalpy the saddle lies below the separate products, so parting those takes more than this barrier."], "from_the_separate_reactants_to_the_saddle_without_tunnelling": {"enthalpy_at_298_K_kJ_per_mol": {"ωB97M-V": 35.2, "PBE0-D3(BJ)": 30.4, "r²SCAN-D4": 27.7, "ωB97M(2)": 36.2, "CCSD(T)": 39.3}, "agreement": "The 5 values agree on its sign. They span 12 kJ/mol, or 33% of ωB97M-V's.", "its_parts_kJ_per_mol": {"ωB97M-V electronic energy": 43.2, "spin–orbit shift": 0.1, "PBE0-D3(BJ) zero-point energy": -2.1, "heating to 298 K": -6.0}, "PBE0-D3(BJ)_entropy_at_298_K_J_per_mol_K": -144, "ωB97M-V_Gibbs_energy_at_1_bar_kJ_per_mol": {"298 K": 78, "500 K": 106, "700 K": 133}, "D3(BJ)_dispersion's_part_of_PBE0's_value_kJ_per_mol": -12.2}, "saddle_in_PBE0-D3(BJ)": {"imaginary_wavenumber_cm⁻¹": 677, "breaking": [{"bond": "N–H", "length_Å": 1.387, "order": 0.36}, {"bond": "Hf–O", "length_Å": 2.228, "order": 0.38}], "forming": [{"bond": "O–H", "length_Å": 1.126, "order": 0.47}, {"bond": "Hf–N", "length_Å": 2.232, "order": 0.55}], "moving_hydrogen's_intrinsic_charge_e": 0.35, "centre's_intrinsic_charge_e": 1.59, "atoms_Å": "Hf 0.000 0.000 0.000; C -2.834 -0.296 1.758; O -1.593 0.322 1.524; H -3.274 -0.609 0.810; H -2.720 -1.182 2.391; H -3.513 0.401 2.257; C -1.355 -2.191 -1.839; O -1.245 -1.238 -0.834; H -1.948 -1.808 -2.677; H -0.372 -2.486 -2.227; H -1.854 -3.091 -1.462; C 2.848 -1.368 -0.888; O 1.618 -0.771 -0.689; H 2.734 -2.371 -1.317; H 3.397 -1.466 0.056; H 3.463 -0.776 -1.575; C 0.079 2.862 -1.564; O 0.003 1.777 -0.707; H 0.997 2.830 -2.161; H -0.774 2.880 -2.251; H 0.074 3.798 -0.996; N 0.655 -0.137 2.130; H -0.714 0.081 2.184; H 1.026 -1.014 2.471; H 1.230 0.596 2.524"}}, "rates": {"method": "Transition-state theory for this one path, with no tunnelling or recrossing, for a free precursor molecule in 100 Pa of the co-reactant. It's capped where the step or its reverse would outrun the collisions of hard spheres 5 Å across. Where the two bind by over about 90 kJ/mol, most of the precursor can be held as their complex, and reacts more slowly than this. It's the forward rate alone, in the high-pressure limit, so a small molecule at a reactor's pressure can be far slower, and a surface far faster. The rates aren't checked against measurements, and an error of 10 kJ/mol changes one 8-fold at 300 °C. The methods share their entropies, whose error can be tenfold too, and isn't in the spread.", "200 °C": {"log10_of_the_rate_per_s": {"ωB97M-V": -1.3, "PBE0-D3(BJ)": -0.8, "r²SCAN-D4": -0.5, "ωB97M(2)": -1.4, "CCSD(T)": -1.8}, "spread_across_methods_in_powers_of_ten": 1.3, "in_ωB97M-V": {"set_by": "the saddle", "ΔH_kJ_per_mol": 36, "log10_of_the_prefactor_of_exp(−ΔH/RT)_per_s": 2.6}}, "300 °C": {"log10_of_the_rate_per_s": {"ωB97M-V": -0.5, "PBE0-D3(BJ)": -0.1, "r²SCAN-D4": 0.2, "ωB97M(2)": -0.6, "CCSD(T)": -0.9}, "spread_across_methods_in_powers_of_ten": 1.1, "in_ωB97M-V": {"set_by": "the saddle", "ΔH_kJ_per_mol": 37, "log10_of_the_prefactor_of_exp(−ΔH/RT)_per_s": 2.8}}, "400 °C": {"log10_of_the_rate_per_s": {"ωB97M-V": 0.1, "PBE0-D3(BJ)": 0.5, "r²SCAN-D4": 0.7, "ωB97M(2)": 0.0, "CCSD(T)": -0.2}, "spread_across_methods_in_powers_of_ten": 0.9, "in_ωB97M-V": {"set_by": "the saddle", "ΔH_kJ_per_mol": 38, "log10_of_the_prefactor_of_exp(−ΔH/RT)_per_s": 3.0}}}, "species": [{"species": "Hf(OMe)4", "name": "tetramethoxohafnium", "formula": "C4H12HfO4", "spin": "singlet", "starts_relaxed": {"by the learned potential": 32, "by DFT, until clearly higher": 1}, "in_PBE0-D3(BJ)": {"bonds_to_the_centre": [{"ligand": "OMe", "count": 4, "distances_Å": {"Hf–O": 1.915}, "bond_order": 0.96, "relaxed_force_constant_N_per_m": 408, "ligand's_intrinsic_charge_e": -0.39}], "angles_degrees": {"O–Hf–O": [109, 110]}, "centre's_charge_e": {"intrinsic": 1.58, "Bader": 2.69}, "dipole_moment_D": 0.06, "highest_filled_level_eV": -7.51, "orbital_gap_eV": 7.24, "zero_point_energy_kJ_per_mol": 433.2, "entropy_at_298_K_J_per_mol_K": 530, "strongest_harmonic_infrared_bands_[cm⁻¹,km/mol]": [[210, 117], [489, 280], [1229, 2054], [3002, 508], [3067, 325]], "atoms_Å": "Hf 0.000 0.000 0.000; C -1.729 -0.359 2.786; O -1.004 -0.218 1.616; H -2.666 -0.895 2.602; H -1.158 -0.920 3.533; H -1.976 0.620 3.212; C -1.537 -1.519 -2.493; O -0.899 -0.893 -1.437; H -1.780 -0.801 -3.283; H -0.901 -2.298 -2.926; H -2.470 -1.989 -2.163; C 3.018 -1.276 0.395; O 1.749 -0.748 0.228; H 3.200 -2.086 -0.318; H 3.142 -1.680 1.406; H 3.783 -0.508 0.240; C 0.259 3.214 -0.699; O 0.148 1.866 -0.403; H 1.310 3.503 -0.807; H -0.257 3.451 -1.635; H -0.182 3.825 0.096"}}, {"species": "NH3", "name": "ammonia", "formula": "H3N", "smiles": "N", "spin": "singlet"}, {"species": "Hf(NH2)(OMe)3", "name": "amidotrimethoxohafnium", "formula": "C3H11HfNO3", "spin": "singlet", "starts_relaxed": {"by the learned potential": 32, "by DFT, until clearly higher": 1}, "in_PBE0-D3(BJ)": {"bonds_to_the_centre": [{"ligand": "NH2", "count": 1, "distances_Å": {"Hf–N": 2.037}, "bond_order": 0.99, "relaxed_force_constant_N_per_m": 310, "ligand's_intrinsic_charge_e": -0.4}, {"ligand": "OMe", "count": 3, "distances_Å": {"Hf–O": 1.919}, "bond_order": 0.96, "relaxed_force_constant_N_per_m": 387, "ligand's_intrinsic_charge_e": -0.4}], "angles_degrees": {"N–Hf–O": [107, 111], "O–Hf–O": [109, 114]}, "centre's_charge_e": {"intrinsic": 1.56, "Bader": 2.65}, "dipole_moment_D": 0.33, "highest_filled_level_eV": -6.78, "orbital_gap_eV": 6.45, "zero_point_energy_kJ_per_mol": 388.9, "entropy_at_298_K_J_per_mol_K": 521, "strongest_harmonic_infrared_bands_[cm⁻¹,km/mol]": [[397, 163], [1224, 1352], [1270, 140], [3003, 374], [3068, 190]], "atoms_Å": "Hf 0.000 0.000 0.000; N -1.514 -0.311 1.326; H -2.369 0.224 1.385; H -1.540 -1.029 2.034; C -0.747 -1.784 -2.658; O -0.301 -0.987 -1.618; H -1.636 -2.353 -2.366; H -1.005 -1.175 -3.531; H 0.029 -2.496 -2.961; C 2.854 -1.064 1.241; O 1.602 -0.638 0.829; H 3.551 -0.222 1.310; H 3.270 -1.795 0.540; H 2.794 -1.535 2.228; C 0.167 3.181 -0.829; O 0.017 1.870 -0.408; H -0.180 3.875 -0.056; H 1.216 3.408 -1.043; H -0.414 3.367 -1.739"}}, {"species": "MeOH", "name": "methanol", "formula": "CH4O", "smiles": "CO", "spin": "singlet"}], "run_times": ["search over shapes, conformers and spins, with the learned potential OrbMol-v2, 4 runs (4 to 21 atoms): 11 to 111 s each on 4 vCPUs (AMD EPYC).", "PBE0-D3(BJ) relaxations and vibrations, in the DFT code, 2 runs (19 to 21 atoms): 184 to 223 s each on 8 vCPUs (AMD EPYC).", "single points in four functionals, with PBE0's charges and bond orders, in the DFT code, 2 runs (19 to 21 atoms): 91 to 114 s each on 8 vCPUs (AMD EPYC).", "PBE0-D3(BJ) relaxations and vibrations, in the DFT code, 2 runs (4 to 6 atoms): 7 to 16 s each on 4 vCPUs (AMD EPYC).", "single points in four functionals, with PBE0's charges and bond orders, in the DFT code, 2 runs (4 to 6 atoms): 15 to 20 s each on 4 vCPUs (AMD EPYC).", "PBE0 single points without and with spin–orbit coupling, in the DFT code, 3 runs (19 to 25 atoms): 9 to 14 s each on 8 vCPUs (AMD EPYC).", "CCSD(T) in a triple-zeta basis, and MP2 in a quadruple-zeta one, in the DFT code, 2 runs (19 to 21 atoms): 385 to 528 s each on 32 vCPUs (AMD EPYC).", "PBE0 single points without and with spin–orbit coupling, in the DFT code, 2 runs (4 to 6 atoms): 3 to 7 s each on 4 vCPUs (AMD EPYC).", "CCSD(T) in a triple-zeta basis, and MP2 in a quadruple-zeta one, in the DFT code, 2 runs (4 to 6 atoms): 3 to 5 s each on 4 vCPUs (AMD EPYC).", "search for the saddle point, with the learned potential OrbMol-v2 (25 atoms): 804 s on 4 vCPUs (AMD EPYC).", "PBE0-D3(BJ) saddle search and vibrations, in the DFT code (25 atoms): 127 s on 16 vCPUs (AMD EPYC).", "single points in four functionals, with PBE0's charges and bond orders, in the DFT code (25 atoms): 85 s on 16 vCPUs (AMD EPYC).", "CCSD(T) in a triple-zeta basis, and MP2 in a quadruple-zeta one, in the DFT code (25 atoms): 39 s on one H200."]}